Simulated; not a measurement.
{"material": "amorphous SiO₂/largely crystalline HfO₂ with an oxide layer of 75% Mg and 25% Ba", "family": "dipole layers between amorphous silica and largely crystalline hafnia", "design": {"dopant": "Mg", "codopant": "Ba", "share": 25}, "added_cations_1e14_per_cm2": {"Ba": 1.81, "Mg": 5.44}, "method": "Learned potentials made this structure. NEP89 quenched the two films, and PET-MAD relaxed them, and then, with every mass set to 25 u, melted the middle of the stack at 5000 K, held it at 3200 K for 4.5 ps, cooled it to 1400 K in 9 ps and then to 100 K, and relaxed it. r²SCAN at 500 eV (PAW, Γ point, dipole correction) then relaxed it for up to 12 steps, towards 0.12 eV/Å. Atoms tagged 0 stayed where the potentials put them, and those tagged 2 moved as one body. The undoped stacks' and crystalline oxides' values were calculated beforehand in the DFT code, with the same PAW files. A threshold shift is the vacuum step of a blank, which is the same stack with a layer of HfO₂, less this stack's.", "check_against_measurements": "This method missed its check: for six elements, differences between mean shifts were 0.32 V off, where 0.25 was allowed and predicting no change gives 0.44. That supports a large change's direction, and not its size. The other quantities are unchecked. No measured shift was compared for Ba.", "limits": "There is no silicon channel, gate metal or fixed charge, and the layer was put at the interface by hand. The potentials have no explicit long-range electrostatics. PET-MAD's energies favour large dipoles more than r²SCAN's do, so it probably exaggerates differences between layers. The slab's free faces can set its gap. The melt's height is fixed by an assumed volume for each oxide, which the added thickness mostly repeats.", "note": "This is one small glass. Its step scatters from glass to glass by 0.6 to 1.2 V, depending on the layer, so only the mean of many is a prediction. A state's shares are as the DFT code divides it among the atoms, and another division would give other shares.", "zero_of_the_shifts": "The blank only adds HfO₂ to HfO₂, which should shift nothing, yet its vacuum step lies 0.26 ± 0.05 V from that of the stack with no layer, for an unknown cause. So the zero of these shifts is unsure by about that much, and those from the blank were mostly more negative than the measured ones.", "threshold_shift_of_all_cells_V": {"mean": -0.705, "standard_error": 0.079, "cells": 128, "mean_from_the_stack_with_no_layer": -0.441}, "r2SCAN": {"vacuum_step_hafnia_less_silica_eV": -0.461, "slab_gap_eV": 4.35, "highest_filled_state_shares": {"Si": 0.0, "O": 0.94, "Hf": 0.04, "Ba": 0.01, "Mg": 0.01}, "lowest_empty_state_shares": {"Si": 0.21, "O": 0.66, "Hf": 0.06, "Ba": 0.03, "Mg": 0.04}, "threshold_shift_V": -0.787, "largest_force_left_eV_per_angstrom": 0.099, "dopants": {"Ba": {"effective_coordination_number": 4.98, "oxygen_bond_angstrom": 2.713, "share_of_its_oxygens_on_Si": 0.7, "share_of_its_oxygens_on_Hf": 0.5}, "Mg": {"effective_coordination_number": 4.29, "oxygen_bond_angstrom": 2.024, "share_of_its_oxygens_on_Si": 0.68, "share_of_its_oxygens_on_Hf": 0.36}}, "Si_O_Si_bridges": 40, "oxygens_on_one_Si": 16, "O_O_bonds": 0}, "structure_from_the_learned_potentials": {"cell_angstrom": [10.5, 10.5, 28.0], "elements": "Si O O O O O O Si O Si O O Si O Si Si O O O O O O O Si O Si Si Si O Si O O Si O Si O O O Si Si O O O O O O Si Si O O O O O O Si Si O O O O O Si Si O O O O Si O Si O Si Hf O O Hf O O Hf Hf Hf O O Hf O O Hf O O O O O O Hf Hf O O Hf O O O O O O O O Hf O O Hf O O Hf Hf O O Hf O O O O O O Hf O Hf O O O Hf O O O Hf Hf Hf Hf O O O O O Hf Hf O Ba O Mg Mg O O Ba O Mg O O Mg Mg O Mg", "tags": "1110101010101110100110010101011000111110100101100001110011010011010000012111122211122211212122121112111211122212212212112221211112122121212122221111111111111111", "positions_angstrom": [[5.35, 1.548, 15.768], [1.626, 8.659, 9.125], [9.041, 5.203, 12.792], [4.388, 4.452, 5.913], [2.302, 0.089, 10.799], [7.135, 4.186, 5.846], [2.288, 2.623, 11.654], [8.097, 5.47, 6.222], [4.798, 4.158, 11.52], [2.338, 1.19, 5.658], [6.439, 1.21, 9.626], [5.652, 2.505, 7.291], [5.324, 7.921, 9.515], [7.777, 6.098, 10.041], [10.068, 3.912, 13.145], [0.326, 8.301, 8.282], [4.926, 6.606, 10.41], [5.387, 7.601, 7.891], [7.51, 8.94, 6.824], [2.236, 6.512, 15.069], [0.947, 4.671, 13.647], [2.685, 3.723, 7.625], [7.8, 0.941, 7.415], [1.153, 3.487, 10.809], [9.202, 10.196, 5.269], [4.946, 5.737, 11.802], [0.176, 9.542, 5.6], [8.997, 6.843, 13.23], [9.549, 5.746, 5.521], [3.193, 1.424, 10.928], [8.764, 7.689, 11.824], [5.148, 8.707, 5.629], [6.307, 1.23, 8.062], [0.181, 9.492, 7.214], [2.591, 9.024, 10.393], [4.505, 1.45, 11.806], [9.472, 8.191, 9.296], [4.152, 8.984, 9.845], [7.404, 4.916, 8.927], [5.132, 10.328, 5.885], [6.891, 0.923, 15.801], [1.743, 5.409, 5.685], [5.978, 4.854, 8.127], [1.388, 5.031, 10.747], [0.517, 6.892, 7.492], [3.478, 1.931, 9.38], [3.712, 5.854, 14.481], [0.481, 6.482, 5.918], [0.49, 7.967, 5.133], [2.345, 2.781, 5.2], [3.814, 0.568, 5.34], [2.221, 8.118, 11.605], [7.234, 2.829, 12.244], [10.278, 3.166, 11.699], [2.765, 4.144, 6.055], [6.256, 7.944, 6.56], [7.482, 3.678, 9.9], [0.073, 7.017, 13.727], [8.501, 5.274, 7.797], [1.96, 5.47, 17.395], [6.557, 0.323, 5.222], [7.849, 10.387, 6.153], [0.717, 5.886, 14.776], [6.848, 8.459, 10.009], [1.267, 0.123, 5.028], [0.997, 2.662, 9.379], [5.297, 0.058, 7.511], [2.272, 2.344, 8.371], [1.971, 1.234, 7.241], [5.749, 4.013, 6.737], [7.004, 6.656, 5.942], [8.254, 7.64, 10.255], [10.028, 2.175, 22.537], [7.125, 9.228, 17.249], [7.221, 3.999, 19.414], [0.591, 5.606, 18.885], [2.321, 2.108, 17.419], [3.63, 3.924, 22.963], [2.187, 7.422, 21.442], [4.778, 5.672, 22.53], [3.361, 3.924, 17.713], [1.916, 0.318, 19.25], [4.728, 3.843, 19.122], [10.026, 5.674, 22.545], [6.028, 5.673, 20.945], [6.07, 0.422, 22.911], [0.626, 2.144, 18.661], [2.041, 7.38, 19.213], [8.878, 7.425, 22.972], [9.629, 9.279, 17.213], [8.881, 0.431, 22.972], [5.006, 2.628, 16.953], [8.879, 3.923, 22.967], [4.776, 9.169, 22.535], [0.456, 9.16, 18.717], [0.777, 9.167, 20.96], [9.962, 1.946, 16.885], [8.892, 3.737, 16.613], [5.4, 2.135, 14.271], [0.821, 3.926, 22.91], [6.939, 7.452, 19.277], [4.278, 0.333, 15.885], [10.004, 3.992, 18.464], [3.305, 9.171, 21.148], [9.976, 7.249, 18.739], [4.789, 0.594, 18.783], [2.978, 7.292, 17.423], [8.557, 2.175, 21.148], [0.821, 0.424, 22.91], [7.443, 7.424, 21.438], [7.434, 3.9, 15.257], [3.629, 7.422, 22.962], [10.028, 9.173, 22.547], [6.18, 5.583, 18.778], [8.556, 9.176, 21.161], [3.302, 5.672, 21.146], [8.487, 0.452, 17.511], [0.784, 2.173, 20.954], [7.672, 2.421, 17.636], [7.263, 0.44, 19.265], [0.776, 5.677, 20.958], [3.308, 2.171, 21.153], [6.07, 3.929, 22.91], [6.076, 2.312, 18.842], [3.63, 0.42, 22.966], [5.973, 9.311, 18.837], [1.978, 3.85, 19.314], [4.449, 5.89, 17.733], [3.702, 4.281, 14.74], [7.444, 0.425, 21.444], [4.3, 8.716, 17.933], [8.555, 5.675, 21.157], [6.069, 7.419, 22.906], [7.522, 2.096, 14.004], [7.441, 3.925, 21.438], [3.208, 0.167, 17.62], [4.776, 2.172, 22.542], [7.993, 7.147, 14.422], [6.03, 2.179, 20.96], [4.892, 6.722, 15.132], [0.82, 7.424, 22.92], [6.031, 9.168, 20.953], [2.192, 3.922, 21.437], [2.193, 0.421, 21.439], [9.929, 0.498, 19.02], [6.305, 9.173, 14.326], [1.888, 9.096, 17.189], [5.837, 2.609, 10.802], [4.112, 3.054, 13.116], [7.479, 5.765, 17.198], [9.511, 2.888, 14.224], [8.687, 0.955, 10.851], [10.211, 5.361, 15.894], [8.381, 7.616, 17.562], [6.307, 5.958, 12.618], [3.643, 6.109, 12.817], [6.728, 5.75, 15.194], [1.775, 6.378, 12.018], [7.925, 0.346, 13.209], [7.488, 4.666, 11.684]]}, "structure_after_r2SCAN": {"cell_angstrom": [10.5, 10.5, 28.0], "elements": "Si O O O O O O Si O Si O O Si O Si Si O O O O O O O Si O Si Si Si O Si O O Si O Si O O O Si Si O O O O O O Si Si O O O O O O Si Si O O O O O Si Si O O O O Si O Si O Si Hf O O Hf O O Hf Hf Hf O O Hf O O Hf O O O O O O Hf Hf O O Hf O O O O O O O O Hf O O Hf O O Hf Hf O O Hf O O O O O O Hf O Hf O O O Hf O O O Hf Hf Hf Hf O O O O O Hf Hf O Ba O Mg Mg O O Ba O Mg O O Mg Mg O Mg", "tags": "1110101010101110100110010101011000111110100101100001110011010011010000012111122211122211212122121112111211122212212212112221211112122121212122221111111111111111", "positions_angstrom": [[5.496, 1.485, 15.503], [1.615, 8.659, 9.14], [9.154, 5.229, 12.738], [4.388, 4.452, 5.913], [2.319, 0.085, 10.782], [7.135, 4.186, 5.846], [2.354, 2.627, 11.614], [8.097, 5.47, 6.222], [4.901, 4.113, 11.447], [2.338, 1.19, 5.658], [6.472, 1.172, 9.618], [5.652, 2.505, 7.291], [5.341, 7.918, 9.506], [7.786, 6.089, 10.026], [10.189, 3.956, 13.108], [0.326, 8.301, 8.282], [4.986, 6.588, 10.386], [5.387, 7.601, 7.891], [7.51, 8.94, 6.824], [2.368, 6.574, 14.903], [1.072, 4.742, 13.544], [2.685, 3.723, 7.625], [7.8, 0.941, 7.415], [1.216, 3.491, 10.774], [9.202, 10.196, 5.269], [5.039, 5.684, 11.744], [0.176, 9.542, 5.6], [9.108, 6.866, 13.176], [9.549, 5.746, 5.521], [3.234, 1.406, 10.889], [8.796, 7.689, 11.781], [5.148, 8.707, 5.629], [6.307, 1.23, 8.062], [0.181, 9.492, 7.214], [2.611, 9.02, 10.388], [4.55, 1.418, 11.751], [9.464, 8.19, 9.262], [4.167, 8.971, 9.838], [7.409, 4.906, 8.914], [5.132, 10.328, 5.885], [7.008, 0.831, 15.532], [1.743, 5.409, 5.685], [5.978, 4.854, 8.127], [1.485, 5.025, 10.661], [0.517, 6.892, 7.492], [3.491, 1.913, 9.344], [3.809, 5.834, 14.381], [0.481, 6.482, 5.918], [0.49, 7.967, 5.133], [2.345, 2.781, 5.2], [3.814, 0.568, 5.34], [2.292, 8.105, 11.606], [7.423, 2.798, 12.136], [10.358, 3.195, 11.672], [2.765, 4.144, 6.055], [6.256, 7.944, 6.56], [7.542, 3.647, 9.84], [0.18, 7.079, 13.629], [8.501, 5.274, 7.797], [2.236, 5.376, 17.109], [6.557, 0.323, 5.222], [7.849, 10.387, 6.153], [0.846, 5.962, 14.677], [6.859, 8.454, 9.991], [1.267, 0.123, 5.028], [0.998, 2.638, 9.369], [5.297, 0.058, 7.511], [2.272, 2.344, 8.371], [1.971, 1.234, 7.241], [5.749, 4.013, 6.737], [7.004, 6.656, 5.942], [8.261, 7.636, 10.23], [10.306, 2.06, 22.255], [7.407, 9.122, 16.944], [7.5, 3.87, 19.128], [0.866, 5.51, 18.6], [2.572, 2.006, 17.163], [3.908, 3.809, 22.682], [2.465, 7.307, 21.16], [5.056, 5.557, 22.248], [3.621, 3.834, 17.444], [2.192, 0.205, 18.981], [4.994, 3.73, 18.866], [10.304, 5.559, 22.264], [6.306, 5.558, 20.663], [6.348, 0.307, 22.63], [0.892, 2.058, 18.391], [2.322, 7.278, 18.94], [9.156, 7.31, 22.691], [9.923, 9.177, 16.935], [9.159, 0.316, 22.69], [5.21, 2.541, 16.706], [9.157, 3.808, 22.686], [5.054, 9.054, 22.254], [0.742, 9.034, 18.448], [1.055, 9.052, 20.679], [10.21, 1.86, 16.672], [9.047, 3.703, 16.426], [5.57, 2.173, 14.055], [1.099, 3.811, 22.628], [7.214, 7.343, 18.996], [4.41, 0.287, 15.562], [10.26, 3.904, 18.222], [3.583, 9.056, 20.866], [10.246, 7.152, 18.468], [5.074, 0.477, 18.484], [3.279, 7.2, 17.144], [8.835, 2.06, 20.866], [1.099, 0.309, 22.628], [7.721, 7.309, 21.157], [7.568, 3.866, 15.066], [3.907, 7.307, 22.681], [10.306, 9.058, 22.266], [6.443, 5.463, 18.546], [8.834, 9.061, 20.879], [3.58, 5.558, 20.865], [8.814, 0.353, 17.279], [1.062, 2.058, 20.673], [7.889, 2.295, 17.328], [7.545, 0.319, 18.987], [1.054, 5.562, 20.677], [3.586, 2.056, 20.872], [6.348, 3.814, 22.629], [6.314, 2.192, 18.568], [3.908, 0.305, 22.685], [6.274, 9.19, 18.543], [2.237, 3.758, 19.036], [4.721, 5.791, 17.524], [3.8, 4.269, 14.702], [7.722, 0.31, 21.162], [4.593, 8.636, 17.623], [8.833, 5.56, 20.876], [6.347, 7.304, 22.624], [7.709, 2.041, 13.882], [7.719, 3.81, 21.157], [3.462, 0.056, 17.364], [5.054, 2.057, 22.261], [8.116, 7.131, 14.381], [6.308, 2.064, 20.678], [4.965, 6.72, 15.043], [1.098, 7.31, 22.638], [6.309, 9.053, 20.672], [2.47, 3.807, 21.156], [2.471, 0.306, 21.158], [10.208, 0.377, 18.773], [6.438, 9.132, 14.184], [2.162, 8.988, 16.925], [5.941, 2.55, 10.821], [4.153, 3.036, 13.043], [7.746, 5.62, 16.974], [9.684, 2.932, 14.212], [8.837, 0.99, 10.697], [10.358, 5.443, 15.8], [8.68, 7.494, 17.222], [6.385, 5.898, 12.592], [3.728, 6.039, 12.726], [6.838, 5.684, 15.033], [1.86, 6.35, 11.957], [8.14, 0.325, 13.024], [7.605, 4.64, 11.64]]}, "run_times": ["melt and quench of 2 cells with the learned potential PET-MAD, 64 runs (160 atoms): 1,922 to 4,741 s each on 4 vCPUs (AMD EPYC, Intel Xeon).", "r²SCAN relaxation, 128 runs (160 atoms): 96 to 1,049 s each on 16 vCPUs (AMD EPYC, Intel Xeon).", "HSE06 single point, 4 runs (160 atoms): 416 to 700 s each on 16 vCPUs (AMD EPYC, Intel Xeon)."]}